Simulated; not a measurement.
{"formula": "NiRhPtGe", "space_group": "Fmmm", "property": "relaxed structure and formation energy", "method": {"name": "r²SCAN", "program": "our DFT code", "known_error": "On magnetic metals in our tests, it missed measured formation enthalpies by 0.08 eV per atom and volumes by 2% on average. Its competing phases and elements may have used any of our builds. Put on one zero, their energies agreed within 0.13 meV per atom in nine of ten, but about one magnetic run in fifty ended in another state."}, "notes": ["A learned potential took the relaxation's first steps, and DFT finished it. No distortion of lower symmetry was looked for, except any that an order of spins or orbitals brings, so the crystal may be unstable against one.", "The values with spin–orbit coupling rest on a further run, with no atom moved and the spins started along c. All the others leave it out. In our tests on six compounds, our DFT code and VASP differed by 0.01 eV per atom on average in the coupling's effect on the formation energy.", "The hull is built from a list of measured and predicted phases of these elements, in the same method. Most of those were relaxed by a learned potential and then loosely by DFT, which in a few left the potential's cell as it was.", "In our tests the cohesive energies of 22 transition metals missed by 0.4 eV per atom on average, and a compound carries its elements' errors in proportion.", "The states at the Fermi level are averaged over about 0.1 eV.", "Our list of phases has no other structure of this formula, so none was compared.", "r²SCAN can give a metal moments that are too large, or that the real one lacks, and can choose the wrong order."], "values": {"formation_energy_eV_per_atom": -0.332, "energy_above_hull_meV_per_atom": 55, "cohesive_energy_eV_per_atom": 5.25, "band_gap_eV": 0.0, "states_at_fermi_level_per_eV_per_atom": 0.47, "unenhanced_sommerfeld_coefficient_mJ_per_K2_per_mol_of_atoms": 1.1, "density_g_per_cm3": 13.29, "volume_Å3_per_atom": 13.42, "magnetic_order": "ferromagnetic", "kind_of_order_is_decided_in_this_method": true, "net_moment_μB_per_formula_unit": 0.92, "formation_energy_with_spin_orbit_eV_per_atom": -0.321, "band_gap_with_spin_orbit_eV": 0.0, "states_at_fermi_level_with_spin_orbit_per_eV_per_atom": 0.5, "dimensions_of_bonding": 3, "is_polar": false, "nearest_neighbours_Å": {"Ni–Ge": 2.43, "Rh–Ge": 2.5, "Ni–Pt": 2.64}, "neighbours": {"Ni": "2 Ge at 2.43 Å, 4 Pt at 2.64 Å and 4 Rh at 2.69 Å", "Rh": "4 Ge (2 at 2.50 and 2 at 2.79 Å), 4 Ni at 2.69 Å, 4 Pt at 2.77 Å and 1 Rh at 2.86 Å", "Pt": "4 Ni at 2.64 Å, 4 Ge at 2.65 Å and 4 Rh at 2.77 Å [distorted cuboctahedron]", "Ge": "2 Ni at 2.43 Å, 4 Rh (2 at 2.50 and 2 at 2.79 Å) and 4 Pt at 2.65 Å"}, "shortest_distances_of_other_pairs_Å": {"Ni–Ni": 3.28, "Pt–Pt": 3.56, "Ge–Ge": 3.57}, "lowest_mixture_of_other_formulas": [{"formula": "RhPtGe", "space_group": "F-43m", "share_of_atoms": 0.562, "formation_energy_eV_per_atom": -0.507, "structure_is_from": "OQMD"}, {"formula": "Ni3Pt", "space_group": "Pm-3m", "share_of_atoms": 0.25, "formation_energy_eV_per_atom": -0.09, "structure_is_from": "the Materials Project"}, {"formula": "NiRhGe", "space_group": "Pnma", "share_of_atoms": 0.188, "formation_energy_eV_per_atom": -0.426, "structure_is_from": "OQMD"}], "energy_above_that_mixture_meV_per_atom": 55}, "structure": {"cell": {"a": 7.115, "b": 7.702, "c": 7.834}, "sites": [["Ni", "8i", 0, 0, 0.2093], ["Rh", "8g", 0.2993, 0, 0], ["Pt", "8f", 0.25, 0.25, 0.25], ["Ge", "8h", 0, 0.2332, 0]], "relaxed_in": "r²SCAN", "before_relaxation": {"source": "a calculated one, made by putting other elements into a structure from the Materials Project or the Crystallography Open Database and relaxing it with the learned potential PET-OMat", "space_group": "Fmmm", "cell": {"a": 7.176, "b": 7.777, "c": 7.888}, "sites": [["Ni", "8i", 0, 0, 0.2081], ["Rh", "8g", 0.3001, 0, 0], ["Pt", "8f", 0.25, 0.25, 0.25], ["Ge", "8h", 0, 0.2334, 0]]}}, "notes_on_the_results": {"notes": ["The formation energy is relative to ferromagnetic fcc Ni, fcc Rh, fcc Pt and diamond Ge."]}, "run_times": {"relaxation_and_ground_state": ["Our DFT code, r²SCAN single point, 9 runs (8 atoms): from 10 s (7×7×7 k-mesh, light settings) to 30 s (7×7×7 k-mesh, spin-polarised, light settings) on 4 vCPUs (AMD EPYC), summing to 2.8 min.", "Our DFT code, r²SCAN single point, 12 runs (spin-polarised): from 12 s (16 atoms, 150 k-points, light settings) to 44 s (16 atoms, 256 k-points, light settings) on 16 vCPUs, summing to 4.4 min.", "Our DFT code, r²SCAN relaxation, 2 runs (spin-polarised, 6 steps): 13 s (8 atoms, 7×7×7 k-mesh) and 60 s (16 atoms, 392 k-points) on 16 vCPUs (AMD EPYC).", "Our DFT code, r²SCAN single point, 3 runs (16 atoms, 150 k-points, spin-polarised, light settings): 27 to 48 s each on 16 vCPUs (AMD EPYC), summing to 1.9 min.", "Our DFT code, r²SCAN single point (32 atoms, 128 k-points, spin-polarised, light settings): 12 min on 32 vCPUs (AMD EPYC).", "Our DFT code, r²SCAN single point, with its SCF unconverged (32 atoms, 128 k-points, spin-polarised, light settings): 8.6 min on 16 vCPUs (AMD EPYC).", "Our DFT code, r²SCAN single point with band energies (8 atoms, 784 k-points, bands at 344 k-points, spin-polarised): 29 s on 16 vCPUs (AMD EPYC).", "Our DFT code, r²SCAN single point with density of states (8 atoms, 6×6×6 k-mesh, 12×12×12 k-mesh for the density of states, spin-polarised): 16 s on 16 vCPUs (AMD EPYC).", "Our DFT code, r²SCAN+SOC single point with density of states (8 atoms, 6×6×6 k-mesh, 12×12×12 k-mesh for the density of states): 38 s on 16 vCPUs (AMD EPYC).", "Together these used 11 vCPU-hours."]}}